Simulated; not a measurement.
{"formula": "CsCrUO6(OH)·H2O", "space_group": "P2_1/c", "property": "electric field gradients and quadrupole couplings", "method": {"name": "r²SCAN", "program": "dft", "known_error": "In our tests on 74 crystals, 83 quadrupole couplings of various elements lay typically 10% from the measured ones, and within 25% four times in five, though small ones can be far off."}, "notes": ["The gradients are for atoms at rest. Vzz is the tensor's principal value of largest size. A coupling is the size of eQVzz/h, for the isotope's tabulated quadrupole moment Q (Stone, IAEA, INDC(NDS)-0833, 2021). A site's number counts its element's sites in the structure's order. The gradients are calculated with harder PAW data than usual, which can change the gradients at elements other than U by about a tenth.", "Spin–orbit coupling is left out, which can move the gradients at and beside U. In our tests it moved some heavy elements' by next to nothing, and Bi's in Bi₂Se₃ by over half.", "Our tests had no ²H. Where water or a CH₃, NH₃ or NH₄ group turns, a measured coupling is an average, and can be far smaller.", "The remaining notes are on the crystal's structure and ground state.", "Where empty 5f levels set the gap, that in r²SCAN can be far narrower than a hybrid functional's, and we haven't tested it against measurement.", "With spin–orbit coupling a gap in r²SCAN is usually too narrow, so it needn't be nearer the real one than the gap without."], "caution": "Some of these results are doubtful; see the notes after them.", "structure": {"cell": {"a": 8.373, "b": 11.789, "c": 9.37, "beta": 111.95}, "sites": [["Cs", "4e", 0.0791, 0.2107, 0.4795], ["Cr", "4e", 0.3118, 0.6428, 0.4857], ["U", "4e", 0.4761, 0.5755, 0.1786], ["O", "4e", 0.0445, 0.5948, 0.7677], ["O", "4e", 0.1183, 0.6164, 0.3714], ["O", "4e", 0.2794, 0.5003, 0.1418], ["O", "4e", 0.3288, 0.1535, 0.2874], ["O", "4e", 0.3097, 0.7431, 0.0869], ["O", "4e", 0.3883, 0.5347, 0.6024], ["O", "4e", 0.4138, 0.5836, 0.9091], ["O", "4e", 0.4355, 0.6702, 0.3865], ["H", "4e", 0.0067, 0.0235, 0.7789], ["H", "4e", 0.1684, 0.582, 0.8099], ["H", "4e", 0.4328, 0.6586, 0.8754]], "relaxed_in": "r²SCAN", "starting_structure": "a measured one from the Crystallography Open Database"}, "values": {"sites": {"Cs": {"Vzz_1e21_V_per_m2": -6.31, "asymmetry": 0.75, "isotope": "133Cs", "quadrupole_coupling_size_MHz": 0.523, "highest_NQR_line_MHz": 0.105}, "Cr": {"Vzz_1e21_V_per_m2": 1.44, "asymmetry": 0.94, "isotope": "53Cr", "quadrupole_coupling_size_MHz": 5.22, "highest_NQR_line_MHz": 2.97}, "U": {"Vzz_1e21_V_per_m2": 98.2, "asymmetry": 0.09, "Vzz_axis": "towards a neighbouring O"}, "O1": {"Vzz_1e21_V_per_m2": -14.3, "asymmetry": 0.82, "isotope": "17O", "quadrupole_coupling_size_MHz": 8.88, "highest_NQR_line_MHz": 2.42}, "O2": {"Vzz_1e21_V_per_m2": 2.55, "asymmetry": 0.24, "isotope": "17O", "quadrupole_coupling_size_MHz": 1.58, "highest_NQR_line_MHz": 0.468}, "O3": {"Vzz_1e21_V_per_m2": 0.74, "asymmetry": 0.24, "isotope": "17O", "quadrupole_coupling_size_MHz": 0.457, "highest_NQR_line_MHz": 0.135}, "O4": {"Vzz_1e21_V_per_m2": 0.8, "asymmetry": 0.07, "isotope": "17O", "quadrupole_coupling_size_MHz": 0.498, "highest_NQR_line_MHz": 0.149}, "O5": {"Vzz_1e21_V_per_m2": 4.07, "asymmetry": 0.58, "isotope": "17O", "quadrupole_coupling_size_MHz": 2.52, "highest_NQR_line_MHz": 0.715}, "O6": {"Vzz_1e21_V_per_m2": 4.25, "asymmetry": 0.57, "isotope": "17O", "quadrupole_coupling_size_MHz": 2.63, "highest_NQR_line_MHz": 0.748}, "O7": {"Vzz_1e21_V_per_m2": 10.7, "asymmetry": 0.31, "isotope": "17O", "quadrupole_coupling_size_MHz": 6.61, "highest_NQR_line_MHz": 1.95}, "O8": {"Vzz_1e21_V_per_m2": 3.71, "asymmetry": 0.9, "isotope": "17O", "quadrupole_coupling_size_MHz": 2.3, "highest_NQR_line_MHz": 0.618}, "H1": {"Vzz_1e21_V_per_m2": 3.85, "asymmetry": 0.12, "isotope": "2H", "quadrupole_coupling_size_MHz": 0.266, "highest_NQR_line_MHz": 0.208}, "H2": {"Vzz_1e21_V_per_m2": 3.65, "asymmetry": 0.13, "isotope": "2H", "quadrupole_coupling_size_MHz": 0.252, "highest_NQR_line_MHz": 0.198}, "H3": {"Vzz_1e21_V_per_m2": 3.87, "asymmetry": 0.02, "isotope": "2H", "quadrupole_coupling_size_MHz": 0.267, "highest_NQR_line_MHz": 0.202}}}, "ground_state": {"method": "r²SCAN", "program": "dft", "energy_above_hull_meV_per_atom": 0, "magnetic_order": "none"}, "notes_on_the_results": {"notes": ["Among the atoms of U, Vzz lies along 2 different directions.", "Where the asymmetry is near 1, Vzz's sign and axis say little.", "The remaining notes are on the crystal's structure and ground state.", "The ground state's band edges weren't searched for again with spin–orbit coupling, so its gap with that may be too wide."]}, "run_times": {"this_property": ["r²SCAN single point with electric field gradients (56 atoms, 48 k-points, 800 eV cutoff): 3.9 min on 16 vCPUs (AMD EPYC)."]}}